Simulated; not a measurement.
{"material": "SnSSe (S–Sn–Se from the bottom) on PtSe₂, antiparallel", "series": ["One layer on PtSe₂, antiparallel, on a common lattice: the upper layer changes", "SnSSe (S–Sn–Se from the bottom) on one layer, antiparallel, on a common lattice: the lower layer changes"], "method": "Plane-wave PAW DFT in VASP, with static nuclei and a dipole correction, for a free-standing stack. It's relaxed in r²SCAN+rVV10 at 400 eV and 12×12 k-points, and again in each of rev-vdW-DF2, optB86b-vdW and LDA, on that method's own lattice. The layers are strained to one lattice, at which their tensions cancel, so there is no moiré. HSE06-D3(BJ) gives single points on the r²SCAN+rVV10 structures, at 350 eV and 9×9 k-points. Levels are generalised Kohn–Sham ones, on the mesh and the lines of symmetry, or for HSE06 on its mesh and at the main method's edges and valleys. Spin–orbit coupling is left out unless it's named, and starts with spin were tried in r²SCAN+rVV10. Each layer's type of structure is assumed, and it may never have been made in that form. The whole upper layer is shifted along the cell's long diagonal, and at each shift only its mean place in the plane is held. Each stacking keeps its symmetry, which in the hollows is threefold. Barriers and stresses are read from a Fourier series through those energies and slopes. Real bilayers switch by moving their walls, so the barrier gives no coercive field. Where a gap is closed, or so small that the smearing lets charge cross it, those k-points are too few. So unless a doubt says otherwise, the levels there, and any step and moved electrons, are from single points with 30×30 k-points and a smearing of 0.01 eV. Two hollows whose steps are subtracted share those settings. A stacking's energy is also from those points if both it and the first hollow have one. The structures, modes, binding energies, sliding curves and barriers keep the usual settings. The FFT grids are set by hand, so that compared runs share them, and VASP warns wherever one is under its accurate size.", "definitions": "In the eclipsed stacking the facing anions lie over each other, and the hollow ones are a third and two thirds of the cell's long diagonal from it. A stacking's letters are its planes' sites from the bottom, with capitals for the anions and a space between layers. Two layers are parallel if the sites run the same way from the first plane of each to its second. The binding energy is against the layers alone on the same lattice, per area of one interface, and a spacing is between the facing planes of atoms. The potential's step is the electrostatic potential in the vacuum above less that below, and so is positive where the dipole points up. An electron's vacuum level is that much higher below than above. The polarisation is the dipole per area, which is ε₀ times the step. The moved electrons are those that cross the middle of a gap as the layers are put together.", "known_errors": ["Against measurements, r²SCAN+rVV10's mean absolute error, as a share of their mean, is 16% for the steps of BN's and four dichalcogenides' parallel stacks of 2 to 6 layers (chiefly Wang et al., arXiv:2108.07659, and Cao et al., arXiv:2407.20303; 14 values, mostly too low; 18% in changes between like cases, with 13 of 16 the right way; mark met); 2.8% for a BN bilayer's steps up to 1.7 GPa (arXiv:2609.30491; 5 values, mostly too high; 13% in changes between like cases, with 10 of 10 the right way; mark met); 6% for the splittings at K between the layers of WSe₂ (2 values; 36% in changes between like cases, with 1 of 1 the right way; mark met); 7% for bilayers' shear modes (10 values, mostly too low; 29% in changes between like cases, with 4 of 4 the right way; mark met); 6% for their breathing modes (7 values, mostly too low; 48% in changes between like cases, with 5 of 5 the right way; mark met); 51% for a shear wall's width in WS₂ (Weston et al., arXiv:1911.12664, who don't define it; 1 value, too high; mark missed); 0.3% for hexagonal layers' lattice constants, against their bulk crystals' (11 values, mostly too high; 2.2% in changes between like cases, with 53 of 53 the right way; mark met); 1.6% for the distances between layers' middles, against their bulk crystals' (13 values, mostly too high; 3.4% in changes between like cases, with 67 of 67 the right way; mark met). The marks are our own, and were set beforehand.", "Barriers and binding energies weren't checked against measurements. In an early sample of these bilayers, the bridge's energy differs from the RPA's by 6% (40 cases, and 30% at worst) in r²SCAN+rVV10, and by 77% (40 cases, mostly above, and 124% at worst) in HSE06-D3(BJ). Neither the RPA nor HSE06-D3(BJ) has its own spacings, on which that energy depends steeply.", "The LDA has no long-range dispersion. Its binding energies in an early sample of bilayers differ from r²SCAN+rVV10's by 34% (144 cases, mostly below, and 50% at worst).", "In an early sample, Quantum ESPRESSO differs from VASP by 7% (47 cases, mostly below, and at worst −9.9 against +1.9 mV) in the step, and 11% (56 cases, mostly below, and 18% at worst) in the bridge's energy. Each such percentage is the sum of the differences' sizes over the sum of the values'. A later case can differ by more than the sample's worst.", "A Janus layer's own step differs between the codes through Quantum ESPRESSO's potentials, which were made for PBE. In one MoSSe layer its step is 11% under VASP's with PseudoDojo's and 5% over with SG15's, while harder potentials move VASP's by under 2%.", "Band edges and gaps weren't checked against measurements. These methods' gaps, HSE06's included, are usually under a free layer's quasiparticle gap."], "doubts": ["Some of these results are doubtful; see the notes after them."], "layers_from_the_bottom": [{"layer": "PtSe₂", "structure": "octahedral (T)", "r²SCAN+rVV10": {"own_lattice_constant_A": 3.687, "strain_percent": 0.63, "size_of_its_own_step_V": 0.0}}, {"layer": "SnSSe (S–Sn–Se from the bottom)", "structure": "octahedral (T)", "r²SCAN+rVV10": {"own_lattice_constant_A": 3.736, "strain_percent": -0.69, "size_of_its_own_step_V": 0.303}}], "symmetry": "The two hollow stackings aren't related by symmetry, so they can differ in energy, and their dipoles needn't be opposite.", "lattice_constant_A": {"r²SCAN+rVV10": 3.711, "rev-vdW-DF2": 3.734, "optB86b-vdW": 3.729, "LDA": 3.687}, "binding_energy_in_the_lower_hollow_meV_per_A2": {"r²SCAN+rVV10": 17.34, "LDA": 13.04}, "stackings": {"first hollow": {"sites": "AbC AcB", "spacing_A": {"r²SCAN+rVV10": 3.061, "rev-vdW-DF2": 2.888, "optB86b-vdW": 2.902, "LDA": 2.672}, "potential's_step_mV": {"r²SCAN+rVV10": 428.6, "rev-vdW-DF2": 429.6, "optB86b-vdW": 429.8, "LDA": 392.4, "HSE06-D3(BJ)": 430.1}, "upward_force_left_on_the_upper_layer_eV_per_A_per_cell": {"HSE06-D3(BJ)": -0.119}, "electrons_moved_up_1e12_per_cm2": {"r²SCAN+rVV10": [-2.99]}, "shear_mode_of_rigid_layers_per_cm": {"r²SCAN+rVV10": 14.7, "rev-vdW-DF2": 16.1, "optB86b-vdW": 16.0, "LDA": 19.7}, "breathing_mode_of_rigid_layers_per_cm": {"r²SCAN+rVV10": 25.0, "rev-vdW-DF2": 25.4, "optB86b-vdW": 25.4, "LDA": 25.7}, "gap_eV": {"r²SCAN+rVV10": 0.465, "rev-vdW-DF2 with spin–orbit coupling": -0.01, "LDA": -0.022, "HSE06": 0.861}, "valence_and_conduction_edges_against_the_vacuum_above_eV": {"r²SCAN+rVV10": [-5.542, -5.077], "rev-vdW-DF2 with spin–orbit coupling": [-5.325, -5.335], "LDA": [-5.326, -5.348], "HSE06": [-5.732, -4.871]}, "their_places": {"r²SCAN+rVV10": ["0.38 of the way from Γ to K, with 92% and 8% on the layers from the bottom", "M, with 2% and 98% on the layers from the bottom"], "rev-vdW-DF2 with spin–orbit coupling": ["0.34 of the way from Γ to K, with 88% and 12% on the layers from the bottom", "M, with 3% and 97% on the layers from the bottom"], "HSE06": ["Γ, with 100% and 0% on the layers from the bottom", "M, with 2% and 98% on the layers from the bottom"]}}, "second hollow": {"sites": "AbC BaC", "energy_over_the_first_hollow_meV_per_cell": {"r²SCAN+rVV10": -10.85, "optB86b-vdW": -11.71, "LDA": -13.99, "HSE06-D3(BJ)": -9.7}, "spacing_A": {"r²SCAN+rVV10": 3.04, "rev-vdW-DF2": 2.892, "optB86b-vdW": 2.901, "LDA": 2.743}, "potential's_step_mV": {"r²SCAN+rVV10": 244.5, "rev-vdW-DF2": 181.0, "optB86b-vdW": 188.2, "LDA": 130.6, "HSE06-D3(BJ)": 275.8}, "upward_force_left_on_the_upper_layer_eV_per_A_per_cell": {"HSE06-D3(BJ)": -0.117}, "electrons_moved_up_1e12_per_cm2": {"r²SCAN+rVV10": [2.74]}, "shear_mode_of_rigid_layers_per_cm": {"r²SCAN+rVV10": 16.0, "rev-vdW-DF2": 16.8, "optB86b-vdW": 16.8, "LDA": 18.4}, "breathing_mode_of_rigid_layers_per_cm": {"r²SCAN+rVV10": 27.2, "rev-vdW-DF2": 28.5, "optB86b-vdW": 28.3, "LDA": 31.0}, "gap_eV": {"r²SCAN+rVV10": 0.674, "LDA": 0.312, "HSE06": 1.043}, "valence_and_conduction_edges_against_the_vacuum_above_eV": {"r²SCAN+rVV10": [-5.704, -5.03], "LDA": [-5.568, -5.256], "HSE06": [-5.875, -4.832]}, "their_places": {"r²SCAN+rVV10": ["0.34 of the way from Γ to K, with 89% and 11% on the layers from the bottom", "M, with 5% and 95% on the layers from the bottom"], "rev-vdW-DF2 with spin–orbit coupling": ["0.31 of the way from Γ to K, with 86% and 14% on the layers from the bottom", "M, with 8% and 92% on the layers from the bottom"], "HSE06": ["0.33 of the way from Γ to K, with 89% and 11% on the layers from the bottom", "M, with 4% and 96% on the layers from the bottom"]}}, "bridge": {"sites": "midway between the hollows", "energy_over_the_first_hollow_meV_per_cell": {"r²SCAN+rVV10": 11.82, "LDA": 14.82, "HSE06-D3(BJ)": 24.55}, "spacing_A": {"r²SCAN+rVV10": 3.176, "LDA": 2.869}, "potential's_step_mV": {"r²SCAN+rVV10": 335.2, "LDA": 269.9, "HSE06-D3(BJ)": 354.4}, "upward_force_left_on_the_upper_layer_eV_per_A_per_cell": {"HSE06-D3(BJ)": -0.111}}, "eclipsed": {"sites": "AbC CbA", "energy_over_the_first_hollow_meV_per_cell": {"r²SCAN+rVV10": 74.64, "optB86b-vdW": 82.11, "LDA": 78.93, "HSE06-D3(BJ)": 134.38}, "spacing_A": {"r²SCAN+rVV10": 3.77, "rev-vdW-DF2": 3.642, "optB86b-vdW": 3.643, "LDA": 3.575}, "potential's_step_mV": {"r²SCAN+rVV10": 338.7, "rev-vdW-DF2": 322.5, "optB86b-vdW": 329.2, "LDA": 302.9, "HSE06-D3(BJ)": 356.4}, "upward_force_left_on_the_upper_layer_eV_per_A_per_cell": {"HSE06-D3(BJ)": -0.088}}}, "sliding_between_the_hollows": {"change_in_the_step_from_the_first_to_the_second_mV": {"r²SCAN+rVV10": -184.1, "rev-vdW-DF2": -248.6, "optB86b-vdW": -241.6, "LDA": -261.8, "HSE06-D3(BJ)": -154.3}, "half_the_change_in_polarisation_pC_per_m": {"r²SCAN+rVV10": 0.815, "rev-vdW-DF2": 1.101, "optB86b-vdW": 1.07, "LDA": 1.159, "HSE06-D3(BJ)": 0.683}, "methods_agree_on_that_change's_sign": "yes", "methods_agree_on_the_lower_hollow": "yes", "barrier_from_the_lower_hollow_meV_per_cell": {"r²SCAN+rVV10": 23.29, "LDA": 30.23}, "barrier_from_the_lower_hollow_meV_per_A2": {"r²SCAN+rVV10": 1.954, "LDA": 2.568}, "barrier_from_the_higher_hollow_meV_per_cell": {"r²SCAN+rVV10": 12.45, "LDA": 16.48}, "largest_shear_stress_out_of_the_lower_hollow_MPa": {"r²SCAN+rVV10": 406.0, "optB86b-vdW": 428.0, "LDA": 502.0}}, "r²SCAN+rVV10_along_the_long_diagonal": {"shift_from_the_eclipsed_stacking_A": [0.0, 1.071, 2.142, 2.678, 3.213, 3.749, 4.285, 5.356], "energy_meV_per_cell": [74.64, 47.79, 0.0, 8.48, 11.82, 0.52, -10.85, 45.09], "spacing_A": [3.77, 3.492, 3.061, 3.133, 3.176, 3.108, 3.04, 3.473], "potential's_step_mV": [338.7, 356.7, 428.6, 396.0, 335.2, 275.2, 244.5, 324.5]}, "r²SCAN+rVV10_structure_in_the_second_hollow": {"cell_A": [[3.2134, -1.8553, 0.0], [3.2134, 1.8553, 0.0], [0.0, 0.0, 23.0]], "fractional_positions": {"Se": "0.0000 0.0000 0.3102; 0.6667 0.6667 0.4244; 0.6667 0.6667 0.6898", "Pt": "0.3333 0.3333 0.3674", "S": "0.3333 0.3333 0.5566", "Sn": "0.0000 0.0000 0.6199"}}, "notes_on_the_results": {"doubts": ["In rev-vdW-DF2, rev-vdW-DF2 with spin–orbit coupling, optB86b-vdW and LDA the gap in the first hollow is under 0.15 eV, or closed (bands that overlap can show as a negative gap, or as a small positive one). So small a gap is rough, since the k-mesh and the smearing can move it by a few hundredths of an eV or more.", "No result for the RPA: It wasn't run, since a GGA's gap is too small for the RPA on this mesh."]}, "run_times": ["r²SCAN+rVV10 relaxation in VASP, 15 runs (3 to 6 atoms): 47 to 318 s each on 8 vCPUs (AMD EPYC, Intel Xeon).", "r²SCAN+rVV10 relaxation in VASP, 6 runs (6 atoms): 207 to 403 s each on 16 vCPUs (AMD EPYC, Intel Xeon).", "r²SCAN+rVV10 single point and bands in VASP, 2 runs (6 atoms): 119 to 319 s each on 16 vCPUs (AMD EPYC).", "r²SCAN+rVV10 single points in VASP, 2 runs (6 atoms): 504 to 533 s each on 8 vCPUs (AMD EPYC).", "rev-vdW-DF2 relaxation in VASP, 18 runs (3 to 6 atoms): 32 to 358 s each on 8 vCPUs (AMD EPYC, Intel Xeon).", "rev-vdW-DF2 single point and bands in VASP, 2 runs (6 atoms): 100 to 181 s each on 8 vCPUs (AMD EPYC, Intel Xeon).", "rev-vdW-DF2 single point and bands with spin–orbit coupling in VASP, 2 runs (6 atoms): 644 to 651 s each on 16 vCPUs (AMD EPYC).", "rev-vdW-DF2 single point and bands in VASP, 2 runs (6 atoms): 61 to 68 s each on 32 vCPUs (AMD EPYC).", "rev-vdW-DF2 single point and bands with spin–orbit coupling in VASP (6 atoms): 382 s on 32 vCPUs (AMD EPYC).", "rev-vdW-DF2 single points in VASP, 2 runs (6 atoms): 245 to 254 s each on 8 vCPUs (AMD EPYC, Intel Xeon).", "optB86b-vdW relaxation in VASP, 18 runs (3 to 6 atoms): 29 to 328 s each on 8 vCPUs (AMD EPYC, Intel Xeon).", "optB86b-vdW single point and bands in VASP, 2 runs (6 atoms): 106 to 113 s each on 8 vCPUs (AMD EPYC).", "optB86b-vdW single points in VASP, 2 runs (6 atoms): 221 to 253 s each on 8 vCPUs (AMD EPYC, Intel Xeon).", "LDA relaxation in VASP, 18 runs (3 to 6 atoms): 18 to 449 s each on 8 vCPUs (AMD EPYC, Intel Xeon).", "LDA single point and bands in VASP, 2 runs (6 atoms): 171 to 233 s each on 8 vCPUs (AMD EPYC).", "LDA single point and bands in VASP, 2 runs (6 atoms): 43 to 119 s each on 32 vCPUs (AMD EPYC, Intel Xeon).", "LDA single points in VASP, 2 runs (6 atoms): 163 to 242 s each on 8 vCPUs (AMD EPYC, Intel Xeon).", "HSE06-D3(BJ) single point in VASP, 4 runs (6 atoms): 695 to 1,656 s each on 32 vCPUs (AMD EPYC, Intel Xeon).", "r²SCAN+rVV10 single points with spin in VASP, 2 runs (6 atoms): 233 to 438 s each on 8 vCPUs (AMD EPYC).", "r²SCAN+rVV10 single points of the layers, together and alone, in VASP, 2 runs (6 atoms): 215 to 231 s each on 8 vCPUs (AMD EPYC)."]}